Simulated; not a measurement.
{"formula": "Mn2TiSnO6", "space_group": "R3", "property": "electric field gradients and quadrupole couplings", "method": {"name": "r²SCAN+U (U = 1.7 eV on Mn and 1.4 eV on Ti)", "program": "dft", "known_error": "In our tests on 74 crystals, none a known magnet or with a U, 83 quadrupole couplings lay typically 10% from the measured ones, but small ones can be far off, and in four salts with nearly degenerate d orbitals Fe's Mössbauer splittings were mostly 1.6 to 3 times too large."}, "notes": ["The gradients are for atoms at rest. Vzz is the tensor's principal value of largest size. A coupling is the size of eQVzz/h, for the isotope's tabulated quadrupole moment Q (Stone, IAEA, INDC(NDS)-0833, 2021). A site's number counts its element's sites in the structure's order.", "Spin–orbit coupling is left out, which can move the gradients at and beside Sn. In our tests it moved some heavy elements' by next to nothing, and Bi's in Bi₂Se₃ by over half.", "The gradients are those of the magnetic state, whose order, uneven filling of the orbitals or slight distortion can give a site a gradient or an asymmetry that the structure's symmetry forbids. Where it makes a site's atoms differ, the largest is given. An NQR line leaves out the hyperfine field of that order, which would split it.", "The remaining notes are on the crystal's structure and ground state.", "In our tests on oxides of divalent Mn or Ni, the gap in r²SCAN with a U was mostly too narrow, by up to 1.8 eV.", "r²SCAN+U can choose the wrong magnetic order, or give one to a crystal that really has none."], "structure": {"cell": {"a": 5.305, "c": 13.85}, "sites": [["Mn", "3a", 0, 0, 0], ["Mn", "3a", 0, 0, 0.4954], ["Ti", "3a", 0, 0, 0.219], ["Sn", "3a", 0, 0, 0.7173], ["O", "9b", 0.0514, 0.7131, 0.2862], ["O", "9b", 0.058, 0.3586, 0.7883]], "relaxed_in": "r²SCAN+U (U = 1.7 eV on Mn and 1.4 eV on Ti)", "starting_structure": "a calculated one from the Alexandria database"}, "values": {"sites": {"Mn1": {"Vzz_1e21_V_per_m2": 2.97, "asymmetry": 0.0, "Vzz_axis": "along c", "isotope": "55Mn", "quadrupole_coupling_size_MHz": 23.7, "highest_NQR_line_MHz": 7.12}, "Mn2": {"Vzz_1e21_V_per_m2": 5.72, "asymmetry": 0.0, "Vzz_axis": "along c", "isotope": "55Mn", "quadrupole_coupling_size_MHz": 45.6, "highest_NQR_line_MHz": 13.7}, "Ti": {"Vzz_1e21_V_per_m2": 0.93, "asymmetry": 0.0, "isotope": "49Ti", "quadrupole_coupling_size_MHz": 5.54, "highest_NQR_line_MHz": 1.19}, "Sn": {"Vzz_1e21_V_per_m2": 2.57, "asymmetry": 0.0}, "O1": {"Vzz_1e21_V_per_m2": 4.24, "asymmetry": 0.68, "isotope": "17O", "quadrupole_coupling_size_MHz": 2.62, "highest_NQR_line_MHz": 0.732}, "O2": {"Vzz_1e21_V_per_m2": 6.22, "asymmetry": 0.41, "isotope": "17O", "quadrupole_coupling_size_MHz": 3.85, "highest_NQR_line_MHz": 1.12}}}, "ground_state": {"method": "r²SCAN+U", "program": "dft", "energy_above_hull_meV_per_atom": 39, "magnetic_order": "ferrimagnetic"}, "notes_on_the_results": {"notes": ["By Löwdin's projections, Mn1's d orbitals hold 5.23 electrons, and dxy + dx²−y² − (dxz + dyz)/2 − dz² is +0.01, with z along the axis of Vzz; Mn2's d orbitals hold 5.24 electrons, and dxy + dx²−y² − (dxz + dyz)/2 − dz² is +0.03, with z along the axis of Vzz. These counts move charge from anions to cations, so they compare only between sites with like neighbours, and to about 0.03 electron. A positive imbalance makes Vzz more positive, but uneven p orbitals, which aren't counted, often outweigh it.", "The remaining notes are on the crystal's structure and ground state.", "Its opposed Mn moments are equal, as in an antiferromagnet, and it counts as ferrimagnetic only because no symmetry relates their sites."]}, "run_times": {"this_property": ["r²SCAN+U single point with electric field gradients (10 atoms, 432 k-points, spin-polarised): 25 s on 16 vCPUs (AMD EPYC).", "r²SCAN+U single point (10 atoms, 432 k-points, spin-polarised): 23 s on 16 vCPUs (AMD EPYC).", "Together these used 13 vCPU-minutes."]}}